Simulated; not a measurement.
{"formula": "BaEr2CuO5", "space_group": "Pnma", "property": "relaxed structure and ground state", "method": {"name": "r²SCANh", "program": "our DFT code", "in_general": "The crystal is relaxed with density functional theory in our DFT code, a plane-wave PAW code, using r²SCANh, a hybrid of r²SCAN with a tenth of exact exchange, with spin. DFT starts from a learned potential's guess (PET-MAD or PET-OMat) where that lies near the starting structure, and from the starting structure too where the guess goes far. A few collinear magnetic orders are tried wherever a moment survives, and the relaxation keeps the starting symmetry unless such an order lowers it. All this is at 0 K, for perfectly ordered crystals, without zero-point energy, spin–orbit coupling, a Hubbard U or long-range dispersion forces. Here r²SCAN relaxes each crystal first and searches its magnetic orders. r²SCANh then relaxes it again on a coarser k-mesh, and its energy is corrected to the usual mesh by the change that r²SCAN shows between the two. That leaves an error of about 2 meV per atom in an insulator, and up to 20 in a metal. Where both functionals give a crystal no moments and a gap of over 0.15 eV, and r²SCAN shows that the coarser mesh displaces its structure, that is corrected in the same way.", "caveats": ["Holding 4f in the core can leave false steps in formation energy against La and Lu, which keep it in the valence. We haven't measured them in r²SCANh. A frozen 4f shell overstates the lanthanides' contraction. In our r²SCAN tests against measured cells, insulators' volumes were typically 2% too large with Pr or Nd and 1 to 2% too small with Dy to Tm, against 0.5% too large with Y, La or Lu.", "Our PAW files hold the 4f electrons of Er in the core, as those of a trivalent ion, so its 4f moments and levels are left out unless a method treats that shell by name."]}, "notes": ["Er is calculated as trivalent, with its 4f electrons held in the core, so their moment and levels are left out. Its PAW file is pslibrary's, regenerated by Quantum ESPRESSO 7.5's atomic code with an added f projector that was set by agreement with VASP.", "Holding 4f in the core can leave false steps in formation energy against La and Lu, which keep it in the valence. We haven't measured them in r²SCANh. A frozen 4f shell overstates the lanthanides' contraction. In our r²SCAN tests against measured cells, insulators' volumes were typically 2% too large with Pr or Nd and 1 to 2% too small with Dy to Tm, against 0.5% too large with Y, La or Lu."], "structure": {"cell": {"a": 12.03, "b": 5.604, "c": 7.064}, "sites": [["Ba", "4c", 0.0955, 0.25, 0.0698], ["Er", "4c", 0.2121, 0.25, 0.6162], ["Er", "4c", 0.4259, 0.25, 0.8974], ["Cu", "4c", 0.3393, 0.25, 0.2847], ["O", "4c", 0.3989, 0.25, 0.5838], ["O", "8d", 0.0678, -0.0058, 0.6634], ["O", "8d", 0.2277, 0.0036, 0.3576]], "relaxed_in": "r²SCANh", "starting_structure": "a measured one from the Crystallography Open Database", "before_relaxation": {"space_group": "Pnma", "cell": {"a": 12.12, "b": 5.613, "c": 7.093}, "sites": [["Ba", "4c", 0.096, 0.25, 0.0719], ["Er", "4c", 0.2113, 0.25, 0.6164], ["Er", "4c", 0.427, 0.25, 0.8973], ["Cu", "4c", 0.3408, 0.25, 0.284], ["O", "4c", 0.4084, 0.25, 0.5609], ["O", "8d", 0.0834, 0.0063, 0.6685], ["O", "8d", 0.2197, 0.0004, 0.3371]]}}, "values": {"volume_Å3_per_atom": 13.23, "density_g_per_cm3": 8.58, "band_gap_eV": 3.01, "least_direct_gap_eV": 3.01, "magnetic_order_without_4f_moments": "antiferromagnetic", "net_spin_moment_without_4f_moments_μB_per_formula_unit": 0.0, "largest_atomic_spin_moment_without_4f_moments_μB": 0.68}, "measured": ["Measured at an unlisted temperature: a = 12.120 Å, b = 5.613 Å and c = 7.093 Å (Kan et al., Journal of the European Ceramic Society 21, 2593, 2001; COD 1526526). The relaxed volume is 1.3% smaller. In the measured cell, the relaxed fractional coordinates put every atom within 0.21 Å of its measured place. One Ba atom's 5 nearest O in the measured crystal lie at a mean of 2.73 Å, and in the relaxed one the same atoms lie at a mean of 2.81 Å. Either the calculation or the measurement may be at fault, since published coordinates are often much less sure than the cell."], "notes_on_the_results": {"notes": ["Relaxed BaEr₂CuO₅: space group Pnma, 36 atoms in the primitive cell, 13.23 Å³ per atom, 8.58 g/cm³", "Neighbours: Ba has 11 O at 2.60 to 3.23 Å. Er1 has 7 O at 2.26 to 2.34 Å. Er2 has 7 O at 2.24 to 2.35 Å and 1 Cu at 2.93 Å. Cu has 5 O (2 at 1.96, 2 at 1.99 and 1 at 2.23 Å) and 2 Er at 2.80 and 2.93 Å [CuO₅ square pyramid]. O1 has 1 Cu at 2.23 Å, 2 Er at 2.24 and 2.26 Å and 3 Ba (1 at 2.60 and 2 at 2.80 Å). O2 and O3 have 1 Cu at 1.96 to 1.99 Å, 3 Er at 2.27 to 2.35 Å and 2 Ba at 2.93 to 3.23 Å. The shortest Ba–Cu distance is 3.25 Å, Er–Er 3.25 Å, Ba–Er 3.50 Å and Ba–Ba 3.75 Å.", "DFT ends in this structure both from the starting structure and from a learned potential's guess. Those two relaxations were in r²SCAN, from whose result r²SCANh went on.", "Formation energy: −3.082 eV per atom, from bcc Ba (space group Im-3m), hcp Er (space group P6_3/mmc), fcc Cu (space group Fm-3m) and O₂ molecules.", "Magnetism: antiferromagnetic, with no net moment. Spins are opposed in half of the Cu–Cu pairs at 4.99 Å and in all at 5.60 Å. The spins form alternating (011) layers, 4.4 Å apart. The moments within atomic spheres, whose radii are about 0.4 of each atom's shortest bond and so grow with it, are Cu ±0.68, O2 ±0.08, O3 ±0.08 μB. Er's 4f moment is left out, since its 4f electrons are held in the core. r²SCAN searched the magnetic orders from 14 collinear starts, and its best with opposed spins was then relaxed in r²SCANh, as were parallel spins. In r²SCANh it lies 10.4 meV per Cu below them. The hybrid's coarser k-mesh shifts r²SCAN's own difference between the two by 8 meV per Cu, and may shift the hybrid's by much of that. So that difference isn't given as the energy between orders. In r²SCAN itself, the best order with opposed spins lies 10.7 meV per Cu below parallel spins.", "r²SCAN had relaxed the crystal to 13.31 Å³ per atom.", "Band gap (r²SCANh): 3.01 eV, direct. That is in the zone of the magnetic cell, which is twice as large as the crystal's primitive cell and folds its bands. On this structure r²SCAN's gap is 1.60 eV, and direct."]}, "run_times": {"this_calculation": ["The learned potential PET-OMat, first guess at the structure, which DFT may not use (36 atoms): 9 s on 4 vCPUs (Intel Xeon).", "Our DFT code, r²SCAN single point, 27 runs (spin-polarised): from 10 s (36 atoms, 32 k-points, light settings) to 63 s (72 atoms, 48 k-points) on 16 vCPUs, summing to 12 min.", "Our DFT code, r²SCAN single point, 2 runs (36 atoms): 22 s (6 k-points, spin-polarised) and 35 s (24 k-points, light settings) on 4 vCPUs.", "Our DFT code, r²SCAN relaxation, 2 runs (36 atoms, spin-polarised): 27 s (24 k-points, 6 steps) and 30 s (48 k-points, 5 steps) on 16 vCPUs (AMD EPYC).", "Our DFT code, r²SCANh single point, 2 runs (72 atoms, 3 k-points, spin-polarised): 6.3 to 7.5 min each on 32 vCPUs (Intel Xeon).", "Our DFT code, r²SCANh single point, 2 runs (36 atoms, 6 k-points, spin-polarised): 4.3 to 6.9 min each on 16 vCPUs (Intel Xeon).", "Our DFT code, PBEsol+U single point, 2 runs (72 atoms, 4 k-points, spin-polarised): 42 to 46 s each on 16 vCPUs.", "Our DFT code, PBEsol+U single point, 2 runs (36 atoms, 8 k-points, spin-polarised): 35 to 94 s each on 4 vCPUs (Intel Xeon).", "Our DFT code, PBEsol+U search for the lowest filling of the orbitals, 2 runs (spin-polarised, light settings): 44 s (36 atoms, 8 k-points) and 2.1 min (72 atoms, 4 k-points) on 4 vCPUs (Intel Xeon).", "Our DFT code, r²SCANh relaxation (72 atoms, 3 k-points, spin-polarised, 5 steps): 23 min on 32 vCPUs (Intel Xeon).", "Our DFT code, r²SCANh relaxation (36 atoms, 6 k-points, spin-polarised, 6 steps): 10 min on 16 vCPUs (AMD EPYC).", "Our DFT code, r²SCAN single point with band energies, 3 runs (72 atoms, 48 k-points, spin-polarised): from 90 s (bands at 24 k-points) to 2.3 min (bands at 55 k-points) on 16 vCPUs, summing to 5.8 min.", "Our DFT code, r²SCANh single point with band energies (72 atoms, 4 k-points, bands at 3 k-points, spin-polarised): 14 min on 32 vCPUs (AMD EPYC).", "Together these used 38 vCPU-hours."]}}